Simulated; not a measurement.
{"material": "amorphous Si₇₉B₁₁Al₁₀ oxynitride with 17% N", "family": "silicate glasses and oxynitrides", "design": {"base": "Si", "second": "B", "second_percent": 11, "third": "Al", "third_percent": 10, "fourth": null, "fourth_percent": 0, "nitrogen": 17}, "nominal_atomic_percent": {"Al": 3.64, "B": 4.01, "N": 10.81, "O": 52.78, "Si": 28.76}, "method": "One cell of this glass, which learned potentials quenched from the melt and DFT then relaxed. One cell's values scatter about the glass's. Springs kept the hot anions from pairing. So fast a quench leaves more disorder than a real glass has, and the composition may really crystallise or unmix. VASP then calculated the cells in r²SCAN+rVV10 at one k-point, without spin. A cell counts as relaxed if no force is over 0.15 eV/Å. A learned potential proposes how the ions follow a strain or a field, and directions in which it slides are pinned. That can leave one cell's modulus a fifth too high. The moduli are Voigt's averages, an upper bound. Neighbours are counted within 1.32 times the cation's usual distance to its three nearest anions, and their means are over the cations. The mean bond length averages each kind of bond's median. The formation energy is from the elements' crystals and molecules, whose runs had their own cutoff and k-meshes, with no correction. The electrons' responses are plain r²SCAN's. The spectrum is of independent electrons on a finer mesh, with the empty bands raised by HSE06's shift. Tauc's line is fitted where α is 30,000 to 200,000 per cm, and no gap is given where it ends well below the cells' lowest transitions. The index is at 633 nm, from ε∞ in a finite field, with that spectrum's dispersion.", "check_against_measurements": {"summary": "Against measurements on dense films and bulk glasses of oxides and oxynitrides, this method's mean error, and its root-mean-square error in a change, were: density 1% low and 5% (45 cases); Young's modulus 18% low and 21% (29 cases); index 1% high and 3% (34 cases); dielectric constant κ 3% low and 37% (76 cases); Tauc gap 13% low and 23% (31 cases, and 1 with no value). Over amorphous materials of all sorts, they were 1% high and 2% for 50 bond lengths, and 1% high and 13% for 53 coordination numbers. No formation energy or thermal conductivity was compared.", "properties": {"density": {"bar": "met", "least_change_taken_as_resolved": "12%"}, "Young's modulus": {"bar": "missed, with an error in a change of 21% (23% among films), against a bar of 11% and 64% for predicting no change", "least_change_taken_as_resolved": "26%"}, "refractive index": {"bar": "missed, with an error in a change of 4.1% among films, against a bar of 3.5% and 19% for predicting no change", "least_change_taken_as_resolved": "7%"}, "dielectric constant κ": {"bar": "missed, with an error in a change of 37% (45% among films), against a bar of 15% and 90% for predicting no change", "least_change_taken_as_resolved": "57%"}, "Tauc gap": {"bar": "missed, with an error in a change of 23%, against a bar of 9% and 39% for predicting no change", "least_change_taken_as_resolved": "26%"}, "mean bond length": {"bar": "missed, with an error in a change of 2.7% among films, against a bar of 2% and 22% for predicting no change", "least_change_taken_as_resolved": "4%"}, "mean coordination number": {"bar": "missed, with an error in a change of 13% (15% among films), against a bar of 10% and 69% for predicting no change", "least_change_taken_as_resolved": "17%"}}}, "caution": "Some of these results are doubtful; see the notes after them.", "atoms_in_the_cell": {"Al": 3, "B": 4, "N": 11, "O": 52, "Si": 29}, "density_g_per_cm3": 2.251, "youngs_modulus_gpa": 65.65, "mean_coordination": 3.806, "mean_bond_length_angstrom": 1.631, "formation_energy_ev_per_atom": -2.543, "static_dielectric_constant": 4.186, "refractive_index": 1.543, "tauc_gap_ev": 4.933, "bulk_modulus_gpa": 35.504, "shear_modulus_gpa": 27.542, "electronic_dielectric_constant": 2.346, "hse06_gap_between_levels_at_gamma_ev": 4.174, "failures": [], "structure_from_the_learned_potential": {"cubic_cell_side_angstrom": 11.257, "positions_angstrom": {"Al": [[6.424, 10.295, 5.336], [9.374, 1.854, 8.563], [6.989, 3.946, 7.349]], "B": [[8.901, 5.689, 3.471], [9.511, 1.04, 1.034], [9.116, 7.885, 2.383], [9.127, 0.379, 5.225]], "N": [[8.176, 3.971, 5.931], [5.328, 11.166, 4.141], [9.391, 6.438, 2.368], [8.144, 6.294, 4.556], [3.465, 6.24, 2.479], [9.47, 1.745, 4.632], [5.099, 10.755, 6.597], [1.904, 7.624, 4.299], [10.357, 11.253, 5.908], [1.579, 8.433, 1.674], [7.597, 5.769, 7.589]], "O": [[0.822, 10.498, 7.76], [1.938, 11.032, 0.894], [7.938, 8.344, 2.904], [7.527, 2.454, 8.297], [4.093, 1.598, 2.457], [9.027, 2.307, 1.218], [10.185, 8.84, 7.295], [3.249, 10.811, 8.669], [6.011, 0.147, 1.485], [2.755, 3.827, 6.328], [5.82, 6.737, 3.451], [7.962, 4.428, 0.1], [0.948, 6.988, 7.553], [8.667, 11.226, 1.056], [10.961, 7.047, 0.27], [0.797, 5.929, 2.358], [1.081, 0.667, 9.885], [0.935, 2.19, 5.354], [10.502, 4.473, 0.674], [5.184, 1.227, 8.735], [5.739, 9.921, 8.992], [9.996, 6.296, 6.367], [3.171, 6.309, 11.096], [0.037, 9.693, 11.035], [5.942, 3.366, 10.105], [5.304, 4.068, 7.069], [3.55, 3.859, 1.156], [4.86, 4.123, 3.404], [7.956, 11.07, 5.297], [6.653, 8.571, 5.203], [10.326, 2.429, 7.218], [3.418, 5.889, 7.71], [2.724, 7.93, 9.176], [10.837, 0.884, 0.781], [9.853, 6.82, 8.855], [3.808, 10.146, 2.33], [7.592, 8.005, 9.338], [6.07, 3.005, 1.426], [9.238, 4.306, 3.499], [10.041, 8.778, 1.923], [6.964, 9.572, 11.226], [4.22, 5.76, 5.269], [5.504, 5.408, 0.601], [2.822, 10.282, 5.023], [2.02, 1.649, 7.674], [5.253, 7.625, 10.153], [7.134, 0.94, 10.471], [3.044, 8.322, 6.68], [9.596, 0.08, 8.489], [9.635, 2.818, 9.981], [3.472, 1.493, 5.465], [3.562, 9.069, 0.042]], "Si": [[4.578, 5.725, 3.697], [7.175, 11.109, 0.447], [6.385, 4.083, 0.258], [3.982, 4.844, 6.594], [4.836, 0.128, 2.586], [10.762, 1.669, 5.87], [4.13, 0.028, 5.321], [2.573, 8.722, 5.212], [2.313, 2.297, 6.219], [10.74, 5.886, 1.402], [10.654, 7.29, 7.473], [2.534, 7.23, 7.755], [4.603, 3.084, 2.16], [6.402, 1.954, 9.45], [4.801, 10.976, 8.205], [8.509, 5.66, 6.087], [0.037, 8.514, 0.895], [6.318, 8.816, 9.968], [8.28, 6.804, 8.644], [1.938, 7.067, 2.737], [0.622, 11.21, 11.249], [2.707, 9.665, 1.278], [8.823, 3.243, 4.622], [1.821, 0.275, 8.503], [7.081, 7.553, 4.062], [9.328, 3.495, 0.139], [10.479, 10.465, 7.429], [3.889, 5.456, 1.003], [3.658, 7.716, 10.448]]}}, "structure_relaxed_by_dft": {"cubic_cell_side_angstrom": 11.24, "positions_angstrom": {"Al": [[6.433, 10.28, 5.325], [9.358, 1.837, 8.547], [6.975, 3.906, 7.31]], "B": [[8.89, 5.692, 3.448], [9.482, 1.051, 1.054], [9.076, 7.887, 2.348], [9.148, 0.349, 5.199]], "N": [[8.133, 3.942, 5.873], [5.352, 11.179, 4.132], [9.351, 6.441, 2.328], [8.149, 6.298, 4.539], [3.448, 6.239, 2.484], [9.471, 1.726, 4.612], [5.122, 10.766, 6.588], [1.903, 7.628, 4.314], [10.377, 11.219, 5.895], [1.564, 8.436, 1.683], [7.605, 5.716, 7.573]], "O": [[0.828, 10.435, 7.772], [1.929, 11.036, 0.912], [7.898, 8.336, 2.884], [7.524, 2.434, 8.282], [4.069, 1.597, 2.455], [9.008, 2.326, 1.232], [10.154, 8.804, 7.262], [3.261, 10.773, 8.668], [5.958, 0.148, 1.447], [2.726, 3.842, 6.359], [5.818, 6.693, 3.441], [7.949, 4.437, 0.093], [0.954, 6.976, 7.52], [8.628, 11.228, 1.112], [10.957, 7.042, 0.25], [0.779, 5.944, 2.366], [1.091, 0.675, 9.865], [0.939, 2.2, 5.332], [10.494, 4.475, 0.665], [5.176, 1.215, 8.741], [5.769, 9.893, 8.966], [9.996, 6.24, 6.347], [3.141, 6.315, 11.087], [0.05, 9.689, 10.998], [5.935, 3.353, 10.099], [5.285, 4.046, 7.064], [3.536, 3.862, 1.145], [4.815, 4.111, 3.415], [7.987, 10.994, 5.264], [6.602, 8.548, 5.192], [10.309, 2.411, 7.205], [3.434, 5.908, 7.724], [2.685, 7.942, 9.178], [10.802, 0.888, 0.768], [9.846, 6.788, 8.832], [3.791, 10.129, 2.362], [7.585, 7.942, 9.359], [6.055, 3.02, 1.442], [9.257, 4.316, 3.486], [10.004, 8.778, 1.883], [6.96, 9.546, 11.22], [4.202, 5.761, 5.277], [5.486, 5.413, 0.594], [2.846, 10.3, 5.031], [2.018, 1.603, 7.632], [5.224, 7.617, 10.133], [7.146, 0.929, 10.455], [3.045, 8.338, 6.684], [9.579, 0.064, 8.468], [9.613, 2.801, 9.968], [3.498, 1.536, 5.446], [3.554, 9.074, 0.06]], "Si": [[4.552, 5.718, 3.704], [7.161, 11.087, 0.456], [6.372, 4.087, 0.26], [3.97, 4.847, 6.606], [4.822, 0.133, 2.585], [10.756, 1.66, 5.854], [4.157, 0.067, 5.315], [2.576, 8.74, 5.213], [2.314, 2.306, 6.203], [10.719, 5.892, 1.392], [10.637, 7.256, 7.445], [2.53, 7.239, 7.753], [4.576, 3.085, 2.16], [6.403, 1.944, 9.44], [4.812, 10.947, 8.199], [8.499, 5.626, 6.062], [0.036, 8.512, 0.88], [6.318, 8.785, 9.961], [8.267, 6.735, 8.662], [1.926, 7.073, 2.751], [0.622, 11.209, 11.23], [2.693, 9.664, 1.298], [8.822, 3.226, 4.578], [1.829, 0.248, 8.49], [7.06, 7.539, 4.053], [9.316, 3.498, 0.135], [10.47, 10.424, 7.412], [3.869, 5.463, 1.004], [3.633, 7.722, 10.441]]}}, "notes_on_the_results": {"known_limit": "Over the 6 cells of amorphous Si₇₉B₁₁Al₁₀ oxynitride with 17% N, 2 of the 24 B atoms have only two neighbours. The learned potential's fast quench often leaves such atoms, so boron's coordination here, and the properties that depend on it, needn't be a real glass's."}, "run_times": ["melt and quench on the learned potential PET-MAD-S 1.6 (with VASP's single points, to correct its pressure), 6 runs (96 to 104 atoms): 3,167 to 3,645 s each on 4 vCPUs (Intel Xeon).", "r²SCAN+rVV10 relaxation in VASP, 6 runs (96 to 104 atoms): 293 to 505 s each on 16 vCPUs (AMD EPYC).", "r²SCAN response to a field in VASP, 4 runs (96 to 99 atoms): 1,076 to 1,813 s each on 16 vCPUs (AMD EPYC).", "r²SCAN response to a field in VASP (again, by damped steps, as the Born charges had missed their sum rule), 4 runs (96 to 99 atoms): 1,538 to 3,022 s each on 16 vCPUs (AMD EPYC).", "r²SCAN+rVV10 force constants in VASP, 4 runs (96 to 99 atoms): 400 to 775 s each on 16 vCPUs (AMD EPYC).", "r²SCAN+rVV10 elastic constants in VASP, 6 runs (96 to 104 atoms): 730 to 1,200 s each on 16 vCPUs (AMD EPYC, Intel Xeon).", "HSE06 levels in VASP, 4 runs (96 to 99 atoms): 84 to 132 s each on 16 vCPUs (AMD EPYC, Intel Xeon).", "r²SCAN optical spectrum in VASP, 4 runs (96 to 99 atoms): 399 to 890 s each on 16 vCPUs (AMD EPYC)."]}